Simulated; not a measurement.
{"formula": "CuNiCo4S8", "space_group": "F-43m", "property": "altermagnetism and spin splitting", "method": {"name": "r²SCAN", "program": "dft", "known_error": "Its classing of a given order agreed with a second analysis for all 137 antiferromagnets in our tests, so it is as sure as the calculated order and structure."}, "notes": ["In the calculated order, spins are opposed in half of the Ni–Ni pairs at 6.64 Å and in all at 9.39 Å. The real crystal's pattern can be another.", "The remaining notes are on the crystal's structure and ground state.", "Without a U, r²SCAN can turn an insulating sulfide or selenide with moments into a metal, as r²SCAN did GaV₄S₈ in our tests, though most such metals had no gap in HSE06 either."], "caution": "The crystal's structure or ground state is in some doubt; see the notes after the results.", "values": {"is_altermagnet": false, "largest_spin_moment_within_a_sphere_μB": 0.75}, "structure": {"cell": {"a": 9.388}, "sites": [["Cu", "4a", 0, 0, 0], ["Ni", "4c", 0.25, 0.25, 0.25], ["Co", "16e", 0.6257, 0.6257, 0.6257], ["S", "16e", 0.3849, 0.3849, 0.3849], ["S", "16e", 0.8629, 0.8629, 0.8629]], "relaxed_in": "r²SCAN", "starting_structure": "a calculated one from the Materials Project"}, "ground_state": {"method": "r²SCAN", "program": "dft", "energy_above_hull_meV_per_atom": 2, "magnetic_order": "antiferromagnetic"}, "notes_on_the_results": {"notes": ["It isn't an altermagnet, since a translation takes one spin's atoms to the other's, which makes the two spins' bands the same at every k-point. None of the orders that were searched is one.", "The remaining notes are on the crystal's structure and ground state.", "Only some starts reach its moments, and DFT often gives such a metal moments that the real one lacks, so this one's may not be real."]}}